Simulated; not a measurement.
{"formula": "SrZnO2", "space_group": "P3_121", "property": "electric field gradients and quadrupole couplings", "method": {"name": "r²SCAN", "program": "dft", "known_error": "In our tests on 74 crystals, 83 quadrupole couplings of various elements lay typically 10% from the measured ones, and within 25% four times in five, though small ones can be far off."}, "notes": ["The gradients are for atoms at rest. Vzz is the tensor's principal value of largest size. A coupling is the size of eQVzz/h, for the isotope's tabulated quadrupole moment Q (Stone, IAEA, INDC(NDS)-0833, 2021).", "The remaining notes are on the crystal's structure and ground state.", "The gap in r²SCAN is typically 20 to 30% too narrow, by our tests."], "caution": "Some of these results are doubtful; see the notes after them.", "structure": {"cell": {"a": 5.681, "c": 6.517}, "sites": [["Sr", "3a", 0.3485, 0, "1/3"], ["Zn", "3b", 0.4061, 0, "5/6"], ["O", "6c", 0.0986, 0.6866, 0.9464]], "relaxed_in": "r²SCAN", "starting_structure": "a calculated one from the Alexandria database"}, "values": {"sites": {"Sr": {"Vzz_1e21_V_per_m2": 5.6, "asymmetry": 0.81, "isotope": "87Sr", "quadrupole_coupling_size_MHz": 41.3, "highest_NQR_line_MHz": 6.5}, "Zn": {"Vzz_1e21_V_per_m2": -5.88, "asymmetry": 0.51, "Vzz_axis": "at 27° to its shortest bond (to O)", "isotope": "67Zn", "quadrupole_coupling_size_MHz": 17.3, "highest_NQR_line_MHz": 4.97}, "O": {"Vzz_1e21_V_per_m2": 6.17, "asymmetry": 0.25, "isotope": "17O", "quadrupole_coupling_size_MHz": 3.82, "highest_NQR_line_MHz": 1.13}}}, "ground_state": {"method": "r²SCAN", "program": "dft", "energy_above_hull_meV_per_atom": 27, "magnetic_order": "none"}, "notes_on_the_results": {"notes": ["Where the asymmetry is near 1, Vzz's sign and axis say little.", "The remaining notes are on the crystal's structure and ground state.", "The crystal lies 27 meV per atom above another structure of this formula, a measured one (COD 1540012) in space group Pnma."]}, "run_times": {"this_property": ["r²SCAN single point with electric field gradients (12 atoms, 288 k-points): 15 s on 4 vCPUs (AMD EPYC)."]}}